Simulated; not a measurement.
{"material": "amorphous SiO₂/largely crystalline HfO₂ with an oxide layer of 75% Sr and 25% B", "family": "dipole layers between amorphous silica and largely crystalline hafnia", "design": {"dopant": "B", "codopant": "Sr", "share": 75}, "added_cations_1e14_per_cm2": {"B": 1.81, "Sr": 5.44}, "method": "Learned potentials made this structure. NEP89 quenched the two films, and PET-MAD relaxed them, and then, with every mass set to 25 u, melted the middle of the stack at 5000 K, held it at 3200 K for 4.5 ps, cooled it to 1400 K in 9 ps and then to 100 K, and relaxed it. r²SCAN at 500 eV (PAW, Γ point, dipole correction) then relaxed it for up to 12 steps, towards 0.12 eV/Å. Atoms tagged 0 stayed where the potentials put them, and those tagged 2 moved as one body. The undoped stacks' and crystalline oxides' values were calculated beforehand in the DFT code, with the same PAW files. A threshold shift is the vacuum step of a blank, which is the same stack with a layer of HfO₂, less this stack's.", "check_against_measurements": "This method missed its check: for six elements, differences between mean shifts were 0.32 V off, where 0.25 was allowed and predicting no change gives 0.44. That supports a large change's direction, and not its size. The other quantities are unchecked. No measured shift was compared for B. Measured with Sr alone, in other stacks: the most negative of five caps of unknown dose (Kirsch et al., Applied Physics Letters, 2008), whose shifts were 0.25 to 0.6 V in size (Sivasubramani et al., VLSI Symposium 2007).", "limits": "There is no silicon channel, gate metal or fixed charge, and the layer was put at the interface by hand. The potentials have no explicit long-range electrostatics. PET-MAD's energies favour large dipoles more than r²SCAN's do, so it probably exaggerates differences between layers. The slab's free faces can set its gap. The melt's height is fixed by an assumed volume for each oxide, which the added thickness mostly repeats.", "note": "This is one small glass. Its step scatters from glass to glass by 0.6 to 1.2 V, depending on the layer, so only the mean of many is a prediction. A state's shares are as the DFT code divides it among the atoms, and another division would give other shares.", "zero_of_the_shifts": "The blank only adds HfO₂ to HfO₂, which should shift nothing, yet its vacuum step lies 0.26 ± 0.05 V from that of the stack with no layer, for an unknown cause. So the zero of these shifts is unsure by about that much, and those from the blank were mostly more negative than the measured ones.", "threshold_shift_of_all_cells_V": {"mean": -0.932, "standard_error": 0.089, "cells": 127, "mean_from_the_stack_with_no_layer": -0.661}, "r2SCAN": {"vacuum_step_hafnia_less_silica_eV": -1.41, "slab_gap_eV": 3.702, "highest_filled_state_shares": {"O": 0.95, "Si": 0.05, "Hf": 0.0, "Sr": 0.01, "B": 0.0}, "lowest_empty_state_shares": {"O": 0.39, "Si": 0.0, "Hf": 0.61, "Sr": 0.0, "B": 0.0}, "threshold_shift_V": -0.447, "largest_force_left_eV_per_angstrom": 0.08, "dopants": {"B": {"effective_coordination_number": 3.47, "oxygen_bond_angstrom": 1.428, "share_of_its_oxygens_on_Si": 0.0, "share_of_its_oxygens_on_Hf": 0.86}, "Sr": {"effective_coordination_number": 4.84, "oxygen_bond_angstrom": 2.492, "share_of_its_oxygens_on_Si": 0.64, "share_of_its_oxygens_on_Hf": 0.36}}, "Si_O_Si_bridges": 44, "oxygens_on_one_Si": 8, "O_O_bonds": 0}, "structure_from_the_learned_potentials": {"cell_angstrom": [10.5, 10.5, 29.0], "elements": "O O Si O Si O O O O O Si Si O O O O O O O Si O O Si O O O O O Si O O O O Si O Si O Si O O Si O O O Si O O O Si O Si Si Si Si Si O O O O O O O O O Si Si Si Si O Si O Si Hf O O O Hf Hf O O O O O O Hf Hf O O O O O O O O O O O O O O O Hf Hf O O Hf Hf O O Hf Hf O O O Hf O O Hf Hf Hf O Hf O O O O O Hf O O Hf Hf O Hf O O O O Hf Hf O O Hf Hf O Sr O Sr O O O Sr B O Sr Sr Sr O B O O", "tags": "00010011011110000011101100110101000001010110010010111111110011111000000011221221212122212111122122222211211112222122112211212112221121111212111211111111111111111", "positions_angstrom": [[3.497, 2.172, 6.245], [4.709, 10.22, 8.572], [0.591, 2.062, 8.606], [7.369, 2.534, 9.152], [2.102, 1.363, 6.255], [1.678, 7.81, 5.147], [0.842, 1.988, 10.214], [2.923, 3.563, 10.768], [9.574, 1.588, 8.263], [8.654, 0.752, 10.608], [6.808, 3.935, 9.687], [8.673, 5.649, 11.468], [5.531, 3.85, 10.668], [1.025, 2.388, 5.589], [9.637, 4.157, 6.338], [4.038, 8.484, 5.799], [7.383, 0.137, 8.214], [5.687, 0.768, 6.405], [4.301, 8.408, 10.964], [4.16, 4.523, 11.256], [9.782, 6.29, 10.455], [10.448, 8.305, 8.88], [4.576, 1.011, 9.539], [8.014, 4.5, 10.58], [1.365, 6.654, 7.527], [8.922, 6.267, 7.958], [7.968, 8.021, 9.663], [2.24, 7.802, 9.819], [2.509, 8.99, 5.905], [6.663, 9.136, 11.624], [2.26, 10.498, 5.38], [3.126, 0.991, 10.211], [4.19, 7.248, 8.175], [8.236, 1.189, 9.082], [9.948, 6.637, 5.612], [6.011, 10.142, 7.546], [7.526, 5.428, 5.918], [3.833, 7.359, 9.823], [5.747, 3.474, 6.319], [4.691, 10.212, 12.874], [4.978, 2.168, 6.859], [9.921, 0.434, 12.92], [7.481, 6.712, 11.871], [4.911, 2.234, 8.502], [9.001, 5.64, 6.466], [9.306, 8.581, 11.901], [5.216, 6.1, 6.279], [1.629, 1.094, 7.803], [8.571, 3.85, 13.64], [0.963, 3.523, 7.966], [3.893, 8.723, 12.584], [9.272, 7.2, 9.197], [6.033, 0.037, 12.023], [2.275, 2.12, 11.064], [7.914, 8.216, 11.307], [3.994, 5.886, 10.396], [4.448, 7.596, 13.56], [2.222, 1.685, 12.58], [6.573, 4.87, 8.372], [2.074, 9.091, 7.457], [7.164, 0.841, 12.852], [5.666, 0.94, 10.726], [8.829, 2.723, 12.521], [2.32, 9.007, 12.794], [8.686, 1.144, 12.251], [6.244, 4.941, 6.765], [4.938, 7.596, 6.807], [1.471, 7.997, 8.453], [6.199, 8.6, 7.079], [1.042, 6.544, 5.928], [1.518, 5.007, 5.644], [0.704, 3.779, 6.364], [10.05, 8.836, 19.623], [4.643, 5.042, 20.207], [6.366, 6.505, 22.038], [9.866, 3.982, 21.848], [6.342, 3.608, 19.822], [8.116, 5.39, 22.33], [8.111, 9.269, 23.784], [4.493, 2.546, 19.442], [6.366, 3.981, 21.846], [9.995, 6.973, 18.501], [2.865, 6.504, 22.04], [8.028, 0.134, 20.014], [4.615, 5.391, 22.33], [1.114, 0.142, 22.316], [8.119, 6.83, 23.85], [8.019, 5.132, 20.239], [9.865, 1.262, 22.03], [8.134, 2.569, 20.399], [1.54, 1.451, 16.279], [1.258, 2.54, 19.639], [4.774, 5.983, 16.132], [4.613, 9.27, 23.788], [4.616, 6.829, 23.853], [1.096, 10.414, 20.163], [6.363, 9.233, 21.834], [4.614, 4.016, 23.799], [9.866, 6.508, 22.028], [4.613, 1.574, 23.845], [9.866, 9.236, 21.832], [6.366, 7.98, 23.421], [1.486, 6.456, 18.527], [4.663, 10.078, 20.18], [2.865, 9.231, 21.834], [8.021, 6.293, 18.54], [9.892, 3.516, 19.773], [2.243, 3.524, 15.218], [8.269, 6.082, 16.444], [1.114, 5.39, 22.329], [9.866, 7.978, 23.415], [1.116, 4.016, 23.801], [1.115, 1.574, 23.847], [1.094, 6.234, 16.49], [2.865, 7.979, 23.421], [2.864, 1.257, 22.029], [6.145, 7.324, 18.678], [10.015, 5.027, 16.408], [9.865, 2.724, 23.428], [6.365, 2.723, 23.426], [2.933, 4.953, 18.209], [0.867, 1.029, 18.206], [8.114, 4.016, 23.802], [1.293, 7.895, 19.99], [2.864, 3.98, 21.845], [3.274, 7.612, 18.493], [6.879, 1.896, 18.622], [4.614, 0.141, 22.314], [1.11, 6.829, 23.85], [6.365, 1.257, 22.032], [4.89, 1.037, 18.023], [2.896, 3.761, 19.794], [8.115, 1.574, 23.849], [2.82, 9.296, 19.676], [2.909, 0.274, 18.26], [8.2, 8.034, 19.783], [1.081, 5.078, 20.088], [1.114, 9.269, 23.787], [4.705, 6.054, 18.039], [8.115, 0.144, 22.315], [6.05, 9.967, 17.896], [6.371, 4.737, 18.169], [6.498, 9.142, 19.6], [2.865, 2.723, 23.424], [5.056, 1.95, 16.347], [0.646, 9.693, 11.133], [4.144, 4.647, 12.844], [4.178, 2.523, 14.1], [0.722, 3.424, 17.114], [9.243, 5.173, 12.9], [9.182, 4.448, 18.151], [6.408, 6.416, 14.359], [8.113, 1.482, 19.403], [0.001, 9.774, 17.93], [1.256, 0.214, 14.249], [7.192, 3.173, 16.438], [2.862, 5.947, 14.656], [9.414, 1.714, 18.699], [1.545, 2.864, 16.15], [9.423, 3.678, 15.02], [7.04, 4.03, 14.096]]}, "structure_after_r2SCAN": {"cell_angstrom": [10.5, 10.5, 29.0], "elements": "O O Si O Si O O O O O Si Si O O O O O O O Si O O Si O O O O O Si O O O O Si O Si O Si O O Si O O O Si O O O Si O Si Si Si Si Si O O O O O O O O O Si Si Si Si O Si O Si Hf O O O Hf Hf O O O O O O Hf Hf O O O O O O O O O O O O O O O Hf Hf O O Hf Hf O O Hf Hf O O O Hf O O Hf Hf Hf O Hf O O O O O Hf O O Hf Hf O Hf O O O O Hf Hf O O Hf Hf O Sr O Sr O O O Sr B O Sr Sr Sr O B O O", "tags": "00010011011110000011101100110101000001010110010010111111110011111000000011221221212122212111122122222211211112222122112211212112221121111212111211111111111111111", "positions_angstrom": [[3.497, 2.172, 6.245], [4.709, 10.22, 8.572], [0.591, 2.062, 8.606], [7.394, 2.543, 9.17], [2.102, 1.363, 6.255], [1.678, 7.81, 5.147], [0.855, 1.979, 10.205], [2.92, 3.552, 10.841], [9.574, 1.588, 8.263], [8.682, 0.706, 10.587], [6.83, 3.948, 9.685], [8.811, 5.65, 11.405], [5.529, 3.833, 10.62], [1.025, 2.388, 5.589], [9.637, 4.157, 6.338], [4.038, 8.484, 5.799], [7.383, 0.137, 8.214], [5.687, 0.768, 6.405], [4.375, 8.448, 10.903], [4.19, 4.511, 11.254], [9.876, 6.271, 10.362], [10.448, 8.305, 8.88], [4.605, 1.01, 9.539], [8.02, 4.549, 10.57], [1.365, 6.654, 7.527], [8.922, 6.267, 7.958], [7.987, 8.024, 9.673], [2.258, 7.818, 9.815], [2.509, 8.99, 5.905], [6.802, 9.152, 11.726], [2.26, 10.498, 5.38], [3.171, 1.008, 10.239], [4.19, 7.248, 8.175], [8.236, 1.189, 9.082], [9.948, 6.637, 5.612], [6.011, 10.142, 7.546], [7.526, 5.428, 5.918], [3.848, 7.364, 9.819], [5.747, 3.474, 6.319], [4.756, 10.276, 12.814], [4.978, 2.168, 6.859], [9.915, 0.382, 12.945], [7.666, 6.731, 11.887], [4.911, 2.234, 8.502], [9.001, 5.64, 6.466], [9.468, 8.566, 11.83], [5.216, 6.1, 6.279], [1.629, 1.094, 7.803], [8.807, 3.876, 13.466], [0.963, 3.523, 7.966], [4.016, 8.766, 12.534], [9.287, 7.21, 9.176], [6.13, 0.072, 12.005], [2.264, 2.103, 11.083], [8.039, 8.242, 11.309], [3.979, 5.9, 10.436], [4.696, 7.678, 13.466], [2.122, 1.554, 12.556], [6.573, 4.87, 8.372], [2.074, 9.091, 7.457], [7.223, 0.934, 12.823], [5.752, 0.907, 10.671], [8.995, 2.726, 12.355], [2.438, 8.958, 12.812], [8.755, 1.149, 12.21], [6.244, 4.941, 6.765], [4.938, 7.596, 6.807], [1.471, 7.997, 8.453], [6.199, 8.6, 7.079], [1.042, 6.544, 5.928], [1.518, 5.007, 5.644], [0.704, 3.779, 6.364], [10.405, 9.154, 19.286], [5.034, 5.311, 19.902], [6.759, 6.764, 21.74], [10.259, 4.24, 21.55], [6.763, 3.843, 19.538], [8.509, 5.648, 22.032], [8.505, 9.527, 23.486], [4.898, 2.796, 19.193], [6.759, 4.239, 21.548], [10.372, 7.366, 18.191], [3.259, 6.763, 21.742], [8.426, 0.366, 19.722], [5.008, 5.649, 22.032], [1.507, 0.401, 22.018], [8.512, 7.088, 23.552], [8.413, 5.385, 19.943], [10.258, 1.52, 21.732], [8.519, 2.804, 20.141], [2.036, 1.567, 15.824], [1.68, 2.789, 19.365], [5.141, 6.078, 15.942], [5.006, 9.528, 23.49], [5.009, 7.088, 23.555], [1.466, 10.684, 19.84], [6.756, 9.491, 21.537], [5.007, 4.274, 23.501], [10.259, 6.766, 21.73], [5.007, 1.832, 23.547], [10.259, 9.494, 21.535], [6.76, 8.238, 23.123], [1.816, 6.695, 18.272], [5.05, 10.33, 19.864], [3.259, 9.489, 21.536], [8.469, 6.54, 18.245], [10.307, 3.721, 19.531], [2.15, 3.819, 14.873], [8.722, 6.173, 16.146], [1.508, 5.648, 22.031], [10.259, 8.236, 23.117], [1.509, 4.275, 23.503], [1.508, 1.832, 23.549], [1.395, 6.346, 16.272], [3.259, 8.237, 23.123], [3.258, 1.515, 21.731], [6.564, 7.569, 18.347], [10.41, 5.034, 16.084], [10.259, 2.982, 23.13], [6.758, 2.981, 23.128], [3.281, 5.18, 17.928], [1.282, 1.313, 17.883], [8.507, 4.274, 23.505], [1.639, 8.182, 19.697], [3.257, 4.239, 21.547], [3.634, 7.835, 18.229], [7.278, 2.132, 18.343], [5.007, 0.399, 22.016], [1.504, 7.087, 23.552], [6.758, 1.516, 21.734], [5.261, 1.234, 17.817], [3.299, 4.004, 19.509], [8.508, 1.832, 23.551], [3.184, 9.529, 19.389], [3.283, 0.507, 17.98], [8.586, 8.282, 19.514], [1.478, 5.34, 19.834], [1.507, 9.527, 23.489], [5.089, 6.282, 17.832], [8.508, 0.402, 22.017], [6.463, 10.195, 17.602], [6.798, 4.983, 17.909], [6.892, 9.365, 19.303], [3.258, 2.981, 23.126], [5.258, 2.143, 16.141], [0.791, 9.749, 11.135], [4.255, 4.589, 12.835], [4.014, 2.406, 14.022], [0.973, 3.296, 16.873], [9.559, 5.152, 12.74], [9.77, 4.792, 17.952], [6.754, 6.619, 14.25], [8.51, 1.723, 19.127], [0.381, 10.081, 17.54], [1.144, -0.104, 14.369], [7.301, 3.427, 16.106], [3.186, 6.053, 14.496], [9.814, 1.947, 18.471], [1.742, 2.933, 15.781], [9.59, 3.608, 14.865], [7.297, 4.239, 13.84]]}, "run_times": ["melt and quench of 2 cells with the learned potential PET-MAD, 64 runs (161 atoms): 2,542 to 6,473 s each on 4 vCPUs (AMD EPYC, Intel Xeon).", "r²SCAN relaxation, 127 runs (161 atoms): 115 to 875 s each on 16 vCPUs (AMD EPYC, Intel Xeon).", "HSE06 single point, 4 runs (161 atoms): 391 to 465 s each on 16 vCPUs (AMD EPYC)."]}